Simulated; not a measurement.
{"formula": "InAlTe3", "space_group": "Cc", "property": "infrared spectrum", "method": {"name": "r²SCAN+rVV10, from the harmonic vibrations at Γ and the Born charges, with the response to a field in r²SCAN", "program": "dft", "known_error": "In our tests of r²SCAN on 200 measured infrared and Raman lines of 41 crystals, half of the frequencies were within 1.6% and nine in ten within 7%, soft ones worst, but no intensity was compared with a measurement."}, "notes": ["By symmetry, the optical modes are 13A′ + 14A″, seen in both Raman and infrared spectra.", "Only a few kinds of bond are examined in naming a mode's motion, so it may also stretch others.", "The lines are at their harmonic, transverse frequencies. Stability away from Γ wasn't calculated. Intensities are areas, averaged over directions and for a mole of the formula as it's written. A relative one has the largest as 100. Brackets give the direction of the field that is absorbed. Only the main shares of the kinetic energy are given.", "The values leave out spin–orbit coupling.", "The remaining notes are on the crystal's structure and ground state.", "The gap in r²SCAN+rVV10 is typically 20 to 30% too narrow, by our tests.", "With spin–orbit coupling a gap in r²SCAN+rVV10 is usually too narrow, so it needn't be nearer the real one than the gap without."], "caution": "Some of these results are doubtful; see the notes after them.", "structure": {"cell": {"a": 7.405, "b": 13.027, "c": 7.349, "beta": 106.73}, "sites": [["In", "4a", 0, 0.2481, 0], ["Al", "4a", 0.0296, 0.4167, 0.5079], ["Te", "4a", 0.3629, 0.0712, 0.6335], ["Te", "4a", 0.3873, 0.4259, 0.6466], ["Te", "4a", 0.4001, 0.2603, 0.0996]], "relaxed_in": "r²SCAN+rVV10", "starting_structure": "a calculated one, made by putting other elements into a structure from the Materials Project or the Crystallography Open Database and relaxing it with the learned potential PET-OMat"}, "values": {"infrared_active_lines": 27, "strongest_line_cm-1": 254, "its_intensity_km_per_mol": 249, "total_intensity_km_per_mol": 1114, "highest_polar_longitudinal_frequency_cm-1": 362, "lines": [{"frequency_cm-1": 38, "symmetry": "A″ (∥ b)", "relative_intensity": 0, "raman_active": true, "kinetic_energy": "Te 69%, In 28%"}, {"frequency_cm-1": 39, "symmetry": "A′ (⊥ b)", "relative_intensity": 2, "raman_active": true, "kinetic_energy": "Te 67%, In 31%"}, {"frequency_cm-1": 48, "symmetry": "A″ (∥ b)", "relative_intensity": 1, "raman_active": true, "kinetic_energy": "Te 90%"}, {"frequency_cm-1": 52, "symmetry": "A′ (⊥ b)", "relative_intensity": 6, "raman_active": true, "kinetic_energy": "Te 73%, In 27%"}, {"frequency_cm-1": 60, "symmetry": "A″ (∥ b)", "relative_intensity": 0, "raman_active": true, "kinetic_energy": "Te 67%, In 30%"}, {"frequency_cm-1": 60, "symmetry": "A′ (⊥ b)", "relative_intensity": 2, "raman_active": true, "kinetic_energy": "Te 77%, In 18%"}, {"frequency_cm-1": 70, "symmetry": "A″ (∥ b)", "relative_intensity": 3, "raman_active": true, "kinetic_energy": "Te 77%, In 20%"}, {"frequency_cm-1": 75, "symmetry": "A′ (⊥ b)", "relative_intensity": 0, "raman_active": true, "kinetic_energy": "Te 84%"}, {"frequency_cm-1": 81, "symmetry": "A″ (∥ b)", "relative_intensity": 1, "raman_active": true, "kinetic_energy": "Te 71%, In 22%"}, {"frequency_cm-1": 88, "symmetry": "A′ (⊥ b)", "relative_intensity": 1, "raman_active": true, "kinetic_energy": "Te 75%, In 15%"}, {"frequency_cm-1": 90, "symmetry": "A″ (∥ b)", "relative_intensity": 0, "raman_active": true, "kinetic_energy": "Te 84%"}, {"frequency_cm-1": 109, "symmetry": "A′ (⊥ b)", "relative_intensity": 1, "raman_active": true, "kinetic_energy": "Te 96%"}, {"frequency_cm-1": 129, "symmetry": "A″ (∥ b)", "relative_intensity": 2, "raman_active": true, "kinetic_energy": "Te 98%"}, {"frequency_cm-1": 133, "symmetry": "A′ (⊥ b)", "relative_intensity": 0, "raman_active": true, "kinetic_energy": "Te 98%"}, {"frequency_cm-1": 136, "symmetry": "A″ (∥ b)", "relative_intensity": 0, "raman_active": true, "kinetic_energy": "Te 88%"}, {"frequency_cm-1": 153, "symmetry": "A′ (⊥ b)", "relative_intensity": 30, "raman_active": true, "kinetic_energy": "Te 56%, In 44%"}, {"frequency_cm-1": 155, "symmetry": "A″ (∥ b)", "relative_intensity": 3, "raman_active": true, "kinetic_energy": "Te 52%, In 48%"}, {"frequency_cm-1": 162, "symmetry": "A′ (⊥ b)", "relative_intensity": 24, "raman_active": true, "kinetic_energy": "In 53%, Te 47%"}, {"frequency_cm-1": 162, "symmetry": "A″ (∥ b)", "relative_intensity": 10, "raman_active": true, "kinetic_energy": "Te 55%, In 45%"}, {"frequency_cm-1": 182, "symmetry": "A″ (∥ b)", "relative_intensity": 21, "raman_active": true, "kinetic_energy": "In 54%, Te 46%"}, {"frequency_cm-1": 184, "symmetry": "A′ (⊥ b)", "relative_intensity": 24, "raman_active": true, "kinetic_energy": "In 56%, Te 44%"}, {"frequency_cm-1": 254, "symmetry": "A′ (⊥ b)", "relative_intensity": 100, "raman_active": true, "kinetic_energy": "Al 83%, Te 17%", "motion": "stretches Al–Te"}, {"frequency_cm-1": 274, "symmetry": "A″ (∥ b)", "relative_intensity": 11, "raman_active": true, "kinetic_energy": "Al 90%", "motion": "stretches Al–Te"}, {"frequency_cm-1": 286, "symmetry": "A′ (⊥ b)", "relative_intensity": 16, "raman_active": true, "kinetic_energy": "Al 89%", "motion": "stretches Al–Te"}, {"frequency_cm-1": 295, "symmetry": "A″ (∥ b)", "relative_intensity": 89, "raman_active": true, "kinetic_energy": "Al 90%", "motion": "stretches Al–Te"}, {"frequency_cm-1": 344, "symmetry": "A″ (∥ b)", "relative_intensity": 2, "raman_active": true, "kinetic_energy": "Al 89%", "motion": "stretches Al–Te"}, {"frequency_cm-1": 348, "symmetry": "A′ (⊥ b)", "relative_intensity": 98, "raman_active": true, "kinetic_energy": "Al 89%", "motion": "stretches Al–Te"}]}, "ground_state": {"method": "r²SCAN+rVV10", "program": "dft", "energy_above_hull_meV_per_atom": 0, "magnetic_order": "none"}, "notes_on_the_results": {"notes": ["The second strongest line, at 348 cm⁻¹, is 98% as strong as the strongest, so a small error could make them change places.", "The Born charges, as means over directions and each element's atoms, are 2.73 for In, 2.43 for Al and −1.72 for Te. A line's dipole needn't follow from the mean Born charges, since their principal values run from −2.39 to −0.51 for Te."]}, "run_times": {"this_property": ["r²SCAN+rVV10 finite-difference Γ-point phonons with their ground state (10 atoms, 45 k-points): 2.2 min on 16 vCPUs (Intel Xeon).", "r²SCAN DFPT permittivity and Born charges with their ground state (10 atoms, 45 k-points, 5×5×5 k-mesh for the density and further k-points of its own for the field's response): 5.2 min on 4 vCPUs (Intel Xeon 6975P-C).", "Together these used 56 vCPU-minutes."]}}